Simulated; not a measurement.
{"formula": "Na5GaGe2", "space_group": "P2_1/m", "property": "Seebeck coefficient against doping and temperature", "of": {"carriers": "electrons"}, "method": {"name": "Boltzmann equation at a constant relaxation time, on HSE06's bands with spin–orbit coupling, as our own script fitted them to its levels and r²SCAN's", "program": "The DFT code and BoltzTraP2 26.3.1", "known_error": "In our tests on 16 doped crystals with gaps under 1 eV in r²SCAN, it missed 66 measured coefficients by 20 μV/K in the median, and nine in ten by under 70. Our checks add no k-points between the lines that a note describes, so a value can occasionally be off by several times what they show, above all where many bands cross near an edge, as in a supercell."}, "notes": ["The undoped values hang on the gap, and the coefficient above all on the assumption that electrons and holes have the same relaxation time. At 300 K they hold only for a perfect crystal, since a real one's defects can outnumber so few carriers.", "Each mass is that of one parabolic band with as many electrons and the same conductivity or Seebeck coefficient. Those are of the electrons alone, and count the undoped crystal's own among them.", "The values without an axis are for grains of all orientations side by side. In so low a symmetry the axes are the conductivity's principal ones, which are found anew at each doping and temperature.", "While one sign of carrier conducts, the coefficient depends on how the relaxation time changes with energy, and not on its length. The second set of values has scattering in proportion to the density of states, which in doped crystals missed measurements by more, nearly always falling short, and sometimes had the wrong sign.", "Doping only moves the Fermi level in the static crystal's bands, which is crude at 10²¹ per cm³. Phonon drag and polarons are left out, and whether the crystal can be so doped or so heated isn't calculated."], "caution": "The crystal's structure or ground state is in some doubt; see the notes after the results.", "values": {"net_doping_per_cm3": [1e+18, 1e+19, 1e+20, 1e+21], "seebeck_coefficient_microvolt_per_K": {"300 K": [-234, -94, -46, null], "600 K": [-284, -172, -92, null], "900 K": [-200, -219, -143, null]}, "seebeck_coefficient_with_scattering_by_density_of_states_microvolt_per_K": {"300 K": [null, -52, 79, null], "600 K": [-253, -114, 31, null], "900 K": [-204, -151, -12, null]}, "seebeck_coefficient_by_axis_microvolt_per_K": {"best conducting": {"300 K": [-234, -97, -52, null], "600 K": [-302, -178, -104, null], "900 K": [-244, -240, -159, null]}, "second": {"300 K": [-234, -92, -39, null], "600 K": [-276, -166, -78, null], "900 K": [-187, -205, -125, null]}, "third": {"300 K": [-234, -94, null, null], "600 K": [-266, -171, -89, null], "900 K": [-150, -203, -137, null]}}, "conductivity_over_relaxation_time_1e18_per_ohm_m_s": {"300 K": [0.2, 1.7, 14, null], "600 K": [0.24, 1.7, 12, null], "900 K": [0.9, 1.7, 9.9, null]}, "conductivity_over_relaxation_time_by_axis_1e18_per_ohm_m_s": {"best conducting": {"300 K": [0.23, 2.0, 18, null], "600 K": [0.29, 2.0, 16, null], "900 K": [1.1, 2.1, 13, null]}, "second": {"300 K": [0.21, 1.8, 13, null], "600 K": [0.26, 1.8, 11, null], "900 K": [0.91, 1.7, 9.0, null]}, "third": {"300 K": [0.15, 1.3, 10, null], "600 K": [0.19, 1.3, 8.9, null], "900 K": [0.72, 1.3, 7.3, null]}}, "undoped_seebeck_coefficient_microvolt_per_K": {"300 K": -458, "600 K": -246, "900 K": -189}, "undoped_seebeck_coefficient_with_scattering_by_density_of_states_microvolt_per_K": {"300 K": -623, "600 K": -306, "900 K": -211}, "undoped_seebeck_coefficient_by_axis_microvolt_per_K": {"best conducting": {"300 K": null, "600 K": -292, "900 K": -236}, "second": {"300 K": -543, "600 K": -230, "900 K": -177}, "third": {"300 K": -440, "600 K": -200, "900 K": -135}}, "undoped_conductivity_over_relaxation_time_1e18_per_ohm_m_s": {"300 K": 0.0012, "600 K": 0.14, "900 K": 0.84}, "undoped_conductivity_over_relaxation_time_by_axis_1e18_per_ohm_m_s": {"best conducting": {"300 K": null, "600 K": 0.16, "900 K": 0.98}, "second": {"300 K": 0.0014, "600 K": 0.15, "900 K": 0.85}, "third": {"300 K": 0.00097, "600 K": 0.11, "900 K": 0.68}}, "undoped_carriers_of_each_sign_per_cm3": {"300 K": 5300000000000000.0, "600 K": 6.8e+17, "900 K": 5e+18}, "fermi_level_above_the_conduction_band_bottom_eV": {"300 K": [0.0, 0.11, 0.39, null], "600 K": [-0.05, 0.08, 0.34, null], "900 K": [-0.03, 0.04, 0.28, null]}, "conductivity_mass_in_electron_masses": {"300 K": [0.14, 0.17, 0.21, null], "600 K": [0.16, 0.17, 0.24, null], "900 K": [0.19, 0.2, 0.29, null]}, "seebeck_mass_in_electron_masses": {"300 K": [0.13, 0.16, 0.33, null], "600 K": [0.15, 0.17, 0.35, null], "900 K": [0.22, 0.23, 0.41, null]}, "highest_power_factor_over_relaxation_time_1e10_W_per_m_K2_s": {"300 K": 6.8, "600 K": 19, "900 K": 34}, "doping_at_that_power_factor_per_cm3": {"300 K": 4e+20, "600 K": 5e+20, "900 K": 6e+20}, "seebeck_coefficient_at_that_power_factor_microvolt_per_K": {"300 K": -48, "600 K": -78, "900 K": -101}, "with_a_coefficient_of_at_least_100_microvolt_per_K": {"highest_power_factor_over_relaxation_time_1e10_W_per_m_K2_s": {"300 K": 1.5, "600 K": null}, "doping_at_that_power_factor_per_cm3": {"300 K": 8e+18, "600 K": null}, "seebeck_coefficient_at_that_power_factor_microvolt_per_K": {"300 K": -101, "600 K": null}}, "gap_of_these_bands_eV": 0.38}, "structure": {"cell": {"a": 5.586, "b": 9.226, "c": 8.24, "beta": 98.03}, "sites": [["Na", "2e", 0.0665, 0.25, 0.4828], ["Na", "4f", 0.1808, 0.573, 0.8853], ["Na", "4f", 0.4052, 0.5768, 0.3108], ["Ga", "2e", 0.3101, 0.25, 0.0947], ["Ge", "2e", 0.07, 0.25, 0.8396], ["Ge", "2e", 0.5398, 0.25, 0.3548]], "relaxed_in": "r²SCAN", "starting_structure": "a calculated one from the Materials Project"}, "ground_state": {"method": "r²SCAN", "program": "dft", "energy_above_hull_meV_per_atom": 0, "magnetic_order": "none"}, "notes_on_the_results": {"notes": ["The bands are r²SCAN's, corrected by a fit to HSE06's own levels at 36 k-points. Near the edges the fit misses a point that is left out of it by about 7 meV, on average.", "The bands have a gap of 0.38 eV, against a gap of 0.41 eV in r²SCAN with spin–orbit coupling. HSE06 was made self-consistent on a thin k-mesh, which can widen a narrow gap by about 0.05 eV.", "Within 0.3 eV of their bottom, the conduction bands have minima at Γ (one valley).", "The sums count the calculated bands' states within 1.2 eV of the band edges, with BoltzTraP2's limit on the Fermi function's argument (fd._FD_XMAX) set to 60. For the second set, our script finds the mean squared velocity at each energy in bins of 0.005 meV, on up to eight randomly shifted k-meshes.", "BoltzTraP2 interpolated the bands from 1,659 k-points that symmetry leaves distinct, and misses further points near the edges by about 1 meV. The crystal's lattice planes lie up to 9.2 Å apart, so each k-point near a band edge was put on a line of 16 across the zone, at right angles to those planes. As a check, the sums were repeated with lines of half as many, and with a Fourier series that is smoother from one line to the next, each time with other random shifts. That changes the given tables of Seebeck coefficients and conductivities by 5% or less, with a coefficient's size taken as at least 86 μV/K and at most 500. Any that it changes by over 5%, or doesn't give, is null, as is an axis's coefficient wherever its conductivity is. So is any mass or power factor that rests on one, or itself changes by over 10%, or whose best doping isn't settled.", "The undoped crystal's own electrons and holes change the coefficient by 10 μV/K or more up to 10¹⁸ per cm³ at 600 K and up to 10¹⁹ at 900 K, and the second set's often at heavier doping and lower temperature too. Those values hang on the gap, and on giving electrons and holes the same relaxation time.", "A Seebeck coefficient is also null where the Fermi level would lie over 0.5 eV beyond the gap, which wasn't calculated.", "The highest power factor is sought among the dopings of 10¹⁷ to 10²¹ per cm³ that give the coefficient the carriers' own sign, and leave the Fermi level within 0.5 eV of the gap. At 300 and 600 K it is still rising at one of those limits. At 300 and 600 K its coefficient is under 100 μV/K in size, so the carriers' own conduction of heat would leave a poor thermoelectric.", "The remaining notes are on the crystal's structure and ground state.", "In r²SCAN, a gap as narrow as this crystal's is often half the real one, or less."]}, "run_times": {"this_property": ["r²SCAN+SOC single point with band energies, 10 runs (16 atoms, 48 k-points): from 14 s (bands at 22 k-points) to 70 s (bands at 64 k-points) on 16 vCPUs, summing to 6.8 min.", "Gaussian-process model of a hybrid's correction to the bands, 3 runs: 2 to 3 s each on 4 vCPUs (AMD EPYC), summing to 7 s.", "HSE06+SOC single point with band energies, 3 runs (16 atoms, 12 k-points, light settings): from 96 s (bands at 12 k-points) to 2.2 min (bands at 9 k-points) on 32 vCPUs (Intel Xeon), summing to 5.6 min.", "r²SCAN+SOC single point with band energies, 15 runs (16 atoms, 48 k-points): from 76 s to 6.7 min (both of those: bands at 87 k-points) on 16 vCPUs (Intel Xeon), summing to 45 min.", "BoltzTraP2, band interpolation and Boltzmann transport, 3 runs (16 atoms, 13 bands): from 44 s to 59 s (both of those: 1,659 irreducible k-points) on 4 vCPUs (AMD EPYC), summing to 2.7 min.", "BoltzTraP2, band interpolation and search for valleys (16 atoms, 13 bands, 361 irreducible k-points): 9 s on 4 vCPUs (AMD EPYC).", "Together these used 17 vCPU-hours."]}}